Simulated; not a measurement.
{"film": "amorphous Ga–Zn oxide (Ga:Zn = 2:1)", "defect": "one H in an oxygen vacancy", "method": "Plane-wave PAW DFT in VASP 6.6.1, with the potentials In_d, Ga_d_GW, Zn, O and H, at 450 eV, in a periodic amorphous cell of about 72 metal atoms, made self-consistent at the one k-point (¼, ¼, ¼). Each run begins with a rough one in PBEsol, which in a charged cell gives a BRMIX warning, as it starts from neutral atoms. Every run is a single point at a structure that r²SCAN relaxed in our DFT code, in a cell that a learned potential had quenched. A defect's structure is a minimum from a search about one site. It needn't be the lowest there, nor its charge the stable one. The cell has one defect for about 100 O, and a uniform background cancels any charge. Its O are matched to the perfect film's by the least movement, which also names any vacant site, and a distance from the defect is from the nearest of that site and its H. r²SCAN and LAK are meta-GGAs, and HSE06 is a screened hybrid. A quadrupole coupling, as NMR sees it, is C_Q = eQV_zz/h, where V_zz is the largest principal value in size of the electric field gradient at the nucleus, with the atoms at rest and no spin. η is that tensor's asymmetry, from 0 to 1, and near 1 the sign of C_Q means little. Q is 2.85783 for ²H, −25.58 for ¹⁷O, 772 for ¹¹⁵In, 107 for ⁷¹Ga and 122 for ⁶⁷Zn, in mb (Pyykkö, Mol. Phys. 116, 1328, 2018), the last good to 8%. The cores are frozen, so their polarisation is left out. The atoms described are any H, any hydroxyl's O, the nearest metal to any H on metal and, where electrons are trapped, the nearby metal or pair of metals whose spheres gain most s electrons in r²SCAN. Beside an H, those must also match the metals that hold the electrons in our DFT code. If that leaves no O or no metal, the most changed one is added, which is that within 4 Å whose 1s level the defect moves most, up or down. In, Ga and Zn count as bonded to O within 2.65, 2.35 and 2.5 Å, and to H within 2.45, 2.2 and 2.25, and H to O within 1.3.", "film's_making": "The film is modelled by 8 cubic, periodic and stoichiometric cells of 168 atoms, with no surface and no hydrogen of their own. A learned potential cooled each from a melt, at 10 K/ps from 1,900 to 700 K, at no pressure. r²SCAN relaxed the cells to zero pressure, though a cube keeps a shear stress of about 1 GPa, and aged them: it put a vacancy (neutral, and +2) or a proton at each O, or a hydride beside each metal atom, relaxed, undid that and relaxed again, and kept any form that was over 0.04 eV lower with no O–O or metal–metal bond. A wider search can still find lower ones. A sputtered or ALD film isn't made so, and its structure may differ.", "known_errors": "Against PySCF's r²SCAN with all electrons in 11 small molecules, the gradients at In, Ga and Zn were on average 10 to 12% too small with the usual potentials, and 2 to 4% with semicore ones, which free the next s and p shells. With either they were about 4% too small at O, and 3% too large at H. In four cells of amorphous InGaZnO₄, semicore potentials raised In's by 10%, Ga's by 9% and Zn's by 4%. No value here is corrected for that. In five defects' cells with the usual potentials, a cutoff of 600 eV or four k-points moved an element's in r²SCAN by under 1% on average. No larger cell was tried, and no second code has repeated a film.", "lab_check": "Against seven measured couplings of Zn, Ga and O in crystalline oxides and hydroxides, r²SCAN's median miss was 20%, which misses our bar of 15%, LAK's 20% and HSE06's 18%. r²SCAN's were 20 to 26% too small at three Ga, 43% at the one Zn, and up to 17% too large at three O. With semicore potentials, which we tried afterwards, its median miss was 18%. We found none at In or H, or in a film.", "series": "Quadrupole couplings: single H atoms in oxygen vacancies in amorphous Ga–Zn oxide (Ga:Zn = 2:1)", "cell": {"name": "cell 6, site 79, from a later search", "atoms_with_no_defect": "Ga48 Zn24 O96", "side_Å": 12.84, "film's_density_g/cm³": 5.08}, "charge": "+1", "hydrogen_is": "H on metal", "metals_about_the_vacant_site_in_the_perfect_film": "Ga2Zn", "atoms_within_4_Å_of_the_defect_or_described_below,_by_their_numbers_in_this_cell,_xyz_in_Å": "the vacant site: 0.35 -0.30 3.35; H 167: 0.00 0.00 0.00; Ga 40: 1.45 -0.53 0.16; O 131: -0.70 -1.26 4.14; O 128: 0.17 0.91 2.23; Ga 35: -1.31 0.01 2.91; Ga 20: 1.44 1.31 3.61; Zn 52: 1.04 -1.84 4.59; Ga 24: 0.14 2.07 0.61; O 106: 2.28 -0.30 4.39; O 79: -0.81 2.33 -0.90; O 120: -1.96 -1.47 -1.09; O 105: 2.40 -0.14 -1.47; O 157: 1.89 2.15 0.00; O 121: 2.59 -0.19 1.56; O 90: 1.71 -2.30 -0.25; O 160: -1.97 1.56 3.78; O 96: 0.46 2.35 4.78; O 135: -2.60 -1.00 2.13; Zn 49: -3.19 -0.81 0.25; Ga 41: -1.84 -1.20 5.65; Zn 68: -1.90 -0.41 -2.69; O 103: -0.74 -0.07 -6.34; Zn 66: 3.54 -1.25 2.90; Ga 32: 2.47 1.68 -1.71; O 136: -3.22 1.18 0.36; O 154: -0.26 0.36 -3.43; Ga 26: -0.82 1.73 5.99; Ga 8: -2.61 2.27 -1.03; O 86: 2.94 2.22 3.08; Ga 6: -1.51 -3.23 -1.23; Ga 42: 2.77 -1.97 -1.70; O 78: 1.81 -3.49 4.89; O 94: -0.60 -4.08 3.34; Ga 21: 3.21 0.27 6.02; O 101: -0.23 3.51 1.82", "nuclei": [{"nucleus": "²H of atom 167", "is": "an H on metal", "neighbours_(and_how_many_O_each_metal_has)": "Ga at 1.55 Å (3 O), Ga at 2.17 Å (4 O); nearest O at 2.42 and 2.63 Å", "C_Q_MHz": {"r²SCAN": 0.074, "LAK": 0.077, "HSE06": 0.074}, "η": {"r²SCAN": 0.16, "LAK": 0.16, "HSE06": 0.17}}, {"nucleus": "¹⁷O of atom 79", "is": "the most changed O within 4 Å", "neighbours_(and_how_many_O_each_metal_has)": "Ga at 1.81 Å (4 O), Ga at 1.81 Å (4 O)", "from_the_defect_Å": 2.63, "in_the_perfect_film": "Ga at 1.81 Å (4 O), Ga at 1.84 Å (4 O), Zn at 2.05 Å (4 O)", "moved_from_there_Å": 0.86, "in_the_perfect_film_in_r²SCAN": {"C_Q_MHz": 4.34, "η": 0.47}, "C_Q_MHz": {"r²SCAN": -5.0, "LAK": -4.67, "HSE06": -5.24}, "η": {"r²SCAN": 0.93, "LAK": 0.94, "HSE06": 0.93}}, {"nucleus": "⁷¹Ga of atom 40", "is": "the nearest metal to an H on metal", "neighbours": "O at 1.84, 1.84 and 1.93 Å; H at 1.55 Å; nearest metal Ga at 2.70 Å", "from_the_defect_Å": 1.55, "in_the_perfect_film": "O at 1.83, 1.85, 1.90 and 1.93 Å; nearest metal Ga at 2.77 Å", "moved_from_there_Å": 0.36, "in_the_perfect_film_in_r²SCAN": {"C_Q_MHz": 19.5, "η": 0.56}, "C_Q_MHz": {"r²SCAN": -28.3, "LAK": -28.1, "HSE06": -28.8}, "η": {"r²SCAN": 0.88, "LAK": 0.9, "HSE06": 0.89}}], "other_atoms_within_4_Å": {"columns": "the atom (and its neighbours), its distance from the defect in Å, C_Q in MHz in the perfect film in r²SCAN, the same here in r²SCAN, LAK and HSE06, and η here in r²SCAN", "rows": ["O 131 (Ga2Zn) 1.63 4.62 5.73 5.46 5.85 0.24", "O 128 (Ga3) 1.66 6.22 7.17 6.91 7.25 0.03", "Ga 35 (4 O) 1.74 -21.5 -21.3 -21.2 -22.1 0.70", "Ga 20 (4 O) 1.96 29.9 -16.2 -16.1 -16.6 0.56", "Zn 52 (3 O, was 4 O) 2.09 46.5 52.5 53.4 53.0 0.48", "Ga 24 (4 O and 1 H, was 4 O) 2.17 -14.9 22.4 22.6 23.3 0.65", "O 106 (Ga2Zn2) 2.20 2.76 2.59 2.50 2.67 0.39", "O 120 (GaZn2) 2.68 5.09 5.40 5.04 5.53 0.46", "O 105 (Ga3) 2.82 5.56 5.37 5.00 5.59 0.83", "O 157 (Ga2Zn) 2.86 4.33 -4.43 -4.24 -4.59 0.93", "O 121 (Ga2Zn) 2.87 3.60 5.44 5.16 5.57 0.48", "O 90 (Ga2Zn) 2.88 5.27 4.72 4.31 4.98 0.28", "O 160 (Ga3) 3.01 5.14 4.32 4.16 4.45 0.57", "O 96 (Ga2Zn) 3.02 4.40 4.62 4.51 4.70 0.79", "O 135 (Ga2Zn) 3.26 5.30 6.00 5.63 6.17 0.61", "Zn 49 (4 O) 3.30 12.1 15.5 15.7 16.0 0.29", "Ga 41 (4 O) 3.30 12.7 16.5 16.7 17.1 0.98", "Zn 68 (4 O) 3.32 -15.9 -16.9 -16.9 -17.4 0.47", "O 103 (Ga3) 3.35 4.73 5.62 5.24 5.81 0.31", "Zn 66 (4 O) 3.36 -26.8 -26.5 -26.7 -27.8 0.31", "Ga 32 (4 O) 3.44 18.6 15.3 15.2 15.6 0.47", "O 136 (Ga2Zn) 3.45 4.98 4.63 4.25 4.87 0.10", "O 154 (Ga2Zn) 3.46 5.28 5.53 5.16 5.70 0.48", "Ga 26 (4 O) 3.54 -21.1 -20.9 -21.0 -21.8 0.68", "Ga 8 (4 O) 3.61 -11.4 9.5 9.5 9.9 0.93", "O 86 (Ga3) 3.62 4.40 4.70 4.40 4.88 0.31", "Ga 6 (4 O) 3.77 20.8 -21.4 -21.5 -22.5 0.97", "Ga 42 (4 O) 3.80 24.1 21.9 21.8 22.3 0.71", "O 78 (GaZn2) 3.83 5.62 5.59 5.20 5.78 0.18", "O 94 (Ga2Zn) 3.89 3.63 5.50 5.25 5.56 0.40", "Ga 21 (4 O) 3.96 9.3 17.1 17.0 17.9 0.36", "O 101 (Ga3) 3.96 5.86 6.25 5.85 6.46 0.21"]}, "run_times": ["r²SCAN ground state, with core levels and field gradients, in VASP, 2 runs (168 atoms): 398 to 411 s each on 16 vCPUs (Intel Xeon).", "LAK ground state, with core levels and field gradients, in VASP (168 atoms): 635 s on 16 vCPUs (AMD EPYC).", "HSE06 ground state, with core levels and field gradients, in VASP (168 atoms): 2,368 s on 16 vCPUs (Intel Xeon)."]}